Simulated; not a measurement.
{"material": "amorphous SiO₂/largely crystalline HfO₂ with an oxide layer of 75% Ta and 25% Ba", "family": "dipole layers between amorphous silica and largely crystalline hafnia", "design": {"dopant": "Ta", "codopant": "Ba", "share": 25}, "added_cations_1e14_per_cm2": {"Ba": 1.81, "Ta": 5.44}, "method": "Learned potentials made this structure. NEP89 quenched the two films, and PET-MAD relaxed them, and then, with every mass set to 25 u, melted the middle of the stack at 5000 K, held it at 3200 K for 4.5 ps, cooled it to 1400 K in 9 ps and then to 100 K, and relaxed it. r²SCAN at 500 eV (PAW, Γ point, dipole correction) then relaxed it for up to 12 steps, towards 0.12 eV/Å. Atoms tagged 0 stayed where the potentials put them, and those tagged 2 moved as one body. The undoped stacks' and crystalline oxides' values were calculated beforehand in the DFT code, with the same PAW files. A threshold shift is the vacuum step of a blank, which is the same stack with a layer of HfO₂, less this stack's.", "check_against_measurements": "This method missed its check: for six elements, differences between mean shifts were 0.32 V off, where 0.25 was allowed and predicting no change gives 0.44. That supports a large change's direction, and not its size. The other quantities are unchecked. No measured shift was compared for Ba.", "limits": "There is no silicon channel, gate metal or fixed charge, and the layer was put at the interface by hand. The potentials have no explicit long-range electrostatics. PET-MAD's energies favour large dipoles more than r²SCAN's do, so it probably exaggerates differences between layers. The slab's free faces can set its gap. The melt's height is fixed by an assumed volume for each oxide, which the added thickness mostly repeats.", "note": "This is one small glass. Its step scatters from glass to glass by 0.6 to 1.2 V, depending on the layer, so only the mean of many is a prediction. A state's shares are as the DFT code divides it among the atoms, and another division would give other shares.", "zero_of_the_shifts": "The blank only adds HfO₂ to HfO₂, which should shift nothing, yet its vacuum step lies 0.26 ± 0.05 V from that of the stack with no layer, for an unknown cause. So the zero of these shifts is unsure by about that much, and those from the blank were mostly more negative than the measured ones.", "threshold_shift_of_all_cells_V": {"mean": -0.51, "standard_error": 0.082, "cells": 127, "mean_from_the_stack_with_no_layer": -0.246}, "r2SCAN": {"vacuum_step_hafnia_less_silica_eV": -2.34, "slab_gap_eV": 3.501, "highest_filled_state_shares": {"O": 0.94, "Si": 0.03, "Hf": 0.0, "Ba": 0.03, "Ta": 0.0}, "lowest_empty_state_shares": {"O": 0.38, "Si": 0.0, "Hf": 0.11, "Ba": 0.0, "Ta": 0.51}, "threshold_shift_V": 0.918, "largest_force_left_eV_per_angstrom": 0.4, "dopants": {"Ba": {"effective_coordination_number": 5.44, "oxygen_bond_angstrom": 2.733, "share_of_its_oxygens_on_Si": 0.5, "share_of_its_oxygens_on_Hf": 0.0}, "Ta": {"effective_coordination_number": 4.64, "oxygen_bond_angstrom": 1.922, "share_of_its_oxygens_on_Si": 0.26, "share_of_its_oxygens_on_Hf": 0.3}}, "Si_O_Si_bridges": 45, "oxygens_on_one_Si": 7, "O_O_bonds": 0}, "structure_from_the_learned_potentials": {"cell_angstrom": [10.5, 10.5, 30.0], "elements": "O O Si O O O O O O Si Si O Si Si Si O O O Si O O O Si O O O Si Si O O Si O O O Si O Si O O Si O O O O O Si O Si O Si Si O O Si Si Si O O O O O Si O O O O Si Si O O O O Hf Hf O Hf O O Hf O Hf O O Hf Hf O Hf O Hf O O O O O O Hf O O O O O Hf O Hf O O Hf Hf O O Hf O O O O O O O O O Hf O O O O Hf O O Hf Hf Hf O O Hf O Hf Hf O O O O O Hf O O O O Ba O O Ta Ta O O O O O Ba Ta Ta O O O O O O O Ta Ta", "tags": "1000010001111101010001000001111010010001110111011001110010010001001010101112121211112221212222111111221111212121222121221211221211112222222211221111111111111111111111111", "positions_angstrom": [[5.403, 4.477, 10.301], [2.27, 1.735, 8.534], [4.449, 5.534, 6.337], [8.019, 7.15, 5.344], [8.524, 3.012, 6.569], [10.241, 5.447, 10.538], [5.318, 6.712, 5.596], [0.569, 9.319, 8.784], [6.514, 10.289, 7.834], [2.816, 0.719, 9.761], [2.441, 8.055, 11.998], [5.793, 8.699, 9.853], [2.19, 3.876, 11.552], [0.794, 0.098, 12.19], [6.81, 8.898, 8.652], [8.768, 1.627, 16.228], [5.598, 1.404, 5.971], [8.333, 9.036, 9.28], [6.651, 0.181, 6.236], [6.735, 7.722, 7.542], [9.37, 0.597, 7.988], [3.408, 2.872, 11.335], [8.494, 4.187, 7.681], [1.124, 5.967, 8.46], [9.398, 8.479, 7.035], [2.342, 7.92, 7.313], [1.857, 1.486, 6.947], [9.94, 3.827, 10.305], [4.251, 0.806, 10.528], [2.413, 6.855, 13.094], [7.556, 2.941, 12.182], [7.057, 4.287, 8.382], [4.532, 4.86, 12.653], [2.818, 5.676, 6.243], [5.484, 4.293, 8.726], [2.168, 4.401, 13.103], [4.62, 2.615, 6.469], [8.17, 0.663, 5.8], [8.886, 5.684, 7.265], [5.572, 8.233, 11.375], [0.634, 1.282, 13.304], [6.068, 6.708, 11.485], [1.88, 10.378, 6.715], [3.99, 8.404, 11.677], [0.788, 3.199, 10.989], [1.188, 6.087, 10.07], [4.791, 5.529, 7.932], [3.491, 5.66, 13.603], [6.645, 9.053, 12.321], [1.972, 9.331, 7.948], [1.638, 6.504, 6.993], [6.21, 2.141, 11.714], [4.698, 6.824, 14.114], [5.794, 5.154, 11.717], [9.27, 1.555, 6.665], [6.573, 7.714, 5.922], [1.555, 7.546, 10.706], [0.367, 1.914, 6.388], [4.869, 4.063, 5.737], [4.738, 2.948, 18.918], [4.868, 2.918, 8.071], [9.285, 6.987, 6.383], [3.149, 9.836, 8.94], [8.681, 3.114, 11.024], [9.59, 3.572, 8.709], [6.321, 9.27, 5.45], [4.575, 1.783, 11.809], [9.541, 9.507, 8.291], [1.56, 0.558, 10.831], [3.066, 2.214, 6.149], [2.411, 5.156, 10.572], [0.346, 6.641, 5.992], [4.786, 4.438, 20.507], [8.238, 4.418, 20.507], [1.136, 0.418, 18.921], [3.039, 0.794, 23.119], [6.635, 0.536, 20.94], [8.289, 9.886, 22.64], [4.754, 9.521, 20.597], [6.538, 7.481, 24.653], [10.009, 1.86, 19.376], [4.813, 0.461, 19.195], [10.007, 5.778, 21.01], [6.519, 1.828, 19.275], [10.039, 6.042, 23.13], [3.035, 4.668, 24.603], [8.292, 3.377, 24.226], [1.201, 5.751, 19.045], [4.79, 8.629, 24.224], [6.457, 8.47, 20.488], [1.29, 7.158, 22.837], [4.788, 1.912, 22.833], [4.789, 7.16, 22.835], [3.037, 9.918, 24.587], [9.048, 7.605, 13.546], [8.259, 9.595, 20.499], [8.349, 5.737, 18.94], [9.991, 0.546, 20.934], [10.07, 8.499, 20.879], [0.81, 1.06, 15.866], [10.037, 7.48, 24.653], [3.039, 6.041, 23.13], [2.942, 0.534, 20.928], [1.311, 4.371, 20.527], [1.286, 2.896, 18.955], [10.04, 3.271, 20.79], [6.538, 6.044, 23.127], [3.03, 1.795, 19.314], [10.043, 2.227, 24.646], [3.155, 0.388, 17.246], [8.289, 8.632, 24.225], [4.509, 8.843, 15.927], [8.294, 4.636, 22.647], [1.293, 1.912, 22.828], [1.284, 9.884, 22.639], [6.498, 3.267, 20.733], [6.541, 9.924, 24.596], [3.008, 8.467, 20.704], [4.794, 9.885, 22.641], [10.044, 4.67, 24.604], [1.267, 9.608, 20.517], [3.039, 2.224, 24.653], [6.623, 5.787, 20.904], [3.044, 3.239, 20.749], [4.784, 4.634, 22.647], [4.788, 3.377, 24.228], [8.289, 0.436, 18.869], [6.539, 4.671, 24.598], [2.936, 6.981, 19.177], [6.652, 6.978, 18.93], [10.052, 7.044, 19.443], [1.527, 8.724, 15.829], [8.288, 7.161, 22.836], [10.041, 0.793, 23.12], [6.539, 2.23, 24.649], [1.289, 8.628, 24.224], [6.539, 0.795, 23.121], [3.041, 7.478, 24.656], [10.038, 9.922, 24.595], [8.29, 1.912, 22.833], [2.968, 5.746, 20.963], [4.56, 8.53, 18.671], [1.292, 3.376, 24.226], [1.289, 4.632, 22.645], [6.004, 6.522, 16.97], [4.242, 1.331, 13.282], [6.241, 0.966, 17.167], [2.951, 2.49, 14.914], [6.78, 9.068, 17.33], [4.778, 5.945, 19.196], [4.465, 6.892, 15.986], [8.351, 9.178, 13.153], [3.286, 5.263, 15.195], [9.794, 9.695, 17.101], [8.101, 9.944, 14.857], [3.02, 6.8, 17.197], [7.072, 4.475, 12.443], [0.583, 6.382, 14.936], [8.085, 10.402, 16.802], [4.96, 9.942, 17.368], [9.704, 10.06, 12.124], [1.194, 8.31, 18.853], [8.283, 2.926, 18.993], [10.468, 3.654, 14.965], [8.349, 2.271, 13.453], [1.649, 9.294, 12.681], [8.428, 8.177, 19.031], [9.855, 2.028, 14.668], [1.232, 10.083, 16.926]]}, "structure_after_r2SCAN": {"cell_angstrom": [10.5, 10.5, 30.0], "elements": "O O Si O O O O O O Si Si O Si Si Si O O O Si O O O Si O O O Si Si O O Si O O O Si O Si O O Si O O O O O Si O Si O Si Si O O Si Si Si O O O O O Si O O O O Si Si O O O O Hf Hf O Hf O O Hf O Hf O O Hf Hf O Hf O Hf O O O O O O Hf O O O O O Hf O Hf O O Hf Hf O O Hf O O O O O O O O O Hf O O O O Hf O O Hf Hf Hf O O Hf O Hf Hf O O O O O Hf O O O O Ba O O Ta Ta O O O O O Ba Ta Ta O O O O O O O Ta Ta", "tags": "1000010001111101010001000001111010010001110111011001110010010001001010101112121211112221212222111111221111212121222121221211221211112222222211221111111111111111111111111", "positions_angstrom": [[5.378, 4.498, 10.294], [2.27, 1.735, 8.534], [4.449, 5.534, 6.337], [8.019, 7.15, 5.344], [8.524, 3.012, 6.569], [10.183, 5.453, 10.547], [5.318, 6.712, 5.596], [0.569, 9.319, 8.784], [6.514, 10.289, 7.834], [2.799, 0.712, 9.76], [2.328, 8.046, 11.989], [5.734, 8.65, 9.798], [2.088, 3.817, 11.481], [0.679, 0.074, 12.104], [6.81, 8.898, 8.652], [8.498, 1.662, 16.311], [5.598, 1.404, 5.971], [8.326, 9.035, 9.286], [6.651, 0.181, 6.236], [6.735, 7.722, 7.542], [9.37, 0.597, 7.988], [3.303, 2.82, 11.253], [8.494, 4.187, 7.681], [1.124, 5.967, 8.46], [9.398, 8.479, 7.035], [2.342, 7.92, 7.313], [1.857, 1.486, 6.947], [9.857, 3.836, 10.298], [4.22, 0.763, 10.566], [2.251, 6.797, 13.035], [7.417, 3.016, 12.156], [7.057, 4.287, 8.382], [4.357, 4.8, 12.574], [2.818, 5.676, 6.243], [5.484, 4.293, 8.726], [2.003, 4.327, 13.034], [4.62, 2.615, 6.469], [8.17, 0.663, 5.8], [8.886, 5.684, 7.265], [5.44, 8.272, 11.329], [0.421, 1.222, 13.236], [5.914, 6.749, 11.537], [1.88, 10.378, 6.715], [3.866, 8.429, 11.663], [0.68, 3.156, 10.955], [1.132, 6.081, 10.055], [4.791, 5.529, 7.932], [3.289, 5.556, 13.534], [6.484, 9.172, 12.226], [1.972, 9.331, 7.948], [1.638, 6.504, 6.993], [6.093, 2.194, 11.702], [4.504, 6.685, 14.08], [5.66, 5.188, 11.725], [9.27, 1.555, 6.665], [6.573, 7.714, 5.922], [1.476, 7.539, 10.68], [0.367, 1.914, 6.388], [4.869, 4.063, 5.737], [4.022, 2.814, 18.656], [4.868, 2.918, 8.071], [9.285, 6.987, 6.383], [3.149, 9.836, 8.94], [8.552, 3.22, 11.015], [9.59, 3.572, 8.709], [6.321, 9.27, 5.45], [4.482, 1.785, 11.816], [9.541, 9.507, 8.291], [1.532, 0.555, 10.812], [3.066, 2.214, 6.149], [2.332, 5.123, 10.554], [0.346, 6.641, 5.992], [4.065, 4.243, 20.266], [7.566, 4.217, 20.269], [0.541, 0.292, 18.704], [2.343, 0.626, 22.863], [5.937, 0.376, 20.678], [7.593, 9.717, 22.384], [4.186, 9.399, 20.33], [5.841, 7.312, 24.398], [9.332, 1.706, 19.037], [4.154, 0.329, 18.911], [9.33, 5.626, 20.755], [5.831, 1.695, 18.996], [9.342, 5.873, 22.874], [2.339, 4.499, 24.348], [7.596, 3.208, 23.971], [0.478, 5.614, 18.781], [4.094, 8.46, 23.969], [5.85, 8.29, 20.499], [0.594, 6.989, 22.582], [4.091, 1.744, 22.578], [4.093, 6.991, 22.58], [2.34, 9.75, 24.331], [8.814, 7.686, 13.406], [7.594, 9.45, 20.255], [7.701, 5.568, 18.757], [9.323, 0.392, 20.651], [9.4, 8.34, 20.568], [0.376, 0.747, 15.738], [9.341, 7.311, 24.397], [2.343, 5.872, 22.875], [2.283, 0.372, 20.697], [0.599, 4.199, 20.267], [0.61, 2.769, 18.682], [9.358, 3.088, 20.506], [5.842, 5.876, 22.872], [2.34, 1.623, 19.074], [9.346, 2.059, 24.391], [2.58, 0.069, 17.034], [7.593, 8.463, 23.969], [3.87, 8.708, 15.708], [7.598, 4.468, 22.392], [0.597, 1.743, 22.572], [0.588, 9.715, 22.384], [5.788, 3.119, 20.479], [5.845, 9.755, 24.341], [2.419, 8.347, 20.278], [4.098, 9.716, 22.385], [9.347, 4.501, 24.349], [0.617, 9.472, 20.249], [2.343, 2.056, 24.398], [5.928, 5.602, 20.684], [2.332, 3.059, 20.512], [4.088, 4.465, 22.392], [4.092, 3.208, 23.973], [7.612, 0.271, 18.624], [5.843, 4.502, 24.343], [2.188, 6.772, 18.927], [5.948, 6.788, 18.901], [9.307, 6.886, 19.164], [0.817, 8.396, 15.576], [7.591, 6.992, 22.58], [9.345, 0.624, 22.865], [5.843, 2.062, 24.394], [0.593, 8.459, 23.969], [5.843, 0.626, 22.866], [2.345, 7.309, 24.4], [9.342, 9.753, 24.34], [7.594, 1.743, 22.578], [2.226, 5.571, 20.725], [4.429, 8.422, 18.408], [0.595, 3.208, 23.97], [0.593, 4.464, 22.389], [5.554, 6.377, 16.92], [4.122, 1.38, 13.295], [5.674, 0.952, 16.967], [2.614, 2.357, 14.894], [6.288, 9.126, 16.508], [4.052, 5.801, 19.025], [4.064, 6.78, 15.895], [8.241, 9.273, 12.937], [3.032, 5.14, 15.121], [9.233, 9.524, 16.995], [8.159, 10.254, 14.565], [2.508, 6.744, 17.016], [6.936, 4.535, 12.487], [0.119, 6.072, 14.484], [7.672, 10.398, 16.533], [4.499, 9.826, 17.066], [9.62, 10.034, 11.864], [0.541, 8.191, 18.544], [7.589, 2.776, 18.768], [10.366, 3.435, 14.984], [8.178, 2.331, 13.417], [1.52, 9.28, 12.657], [7.645, 8.045, 18.769], [9.598, 1.868, 14.656], [0.717, 9.709, 16.749]]}, "run_times": ["melt and quench of 2 cells with the learned potential PET-MAD, 64 runs (169 atoms): 2,035 to 5,130 s each on 4 vCPUs (AMD EPYC, Intel Xeon).", "r²SCAN relaxation, 128 runs (169 atoms): 124 to 1,449 s each on 16 vCPUs (AMD EPYC, Intel Xeon).", "HSE06 single point, 4 runs (169 atoms): 440 to 736 s each on 16 vCPUs (AMD EPYC, Intel Xeon)."]}